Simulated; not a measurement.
{"formula": "K3HoSi3O9", "space_group": "Pmn2_1", "property": "relaxed structure and formation energy", "method": {"name": "r²SCAN", "program": "our DFT code", "known_error": "On compounds of trivalent lanthanides with 4f in the core in our tests, it missed measured volumes by 1.5% and five formation enthalpies by 0.1 eV per atom on average. Its competing phases and elements may have used any of our builds. Put on one zero, their energies agreed within 0.13 meV per atom in nine of ten, but about one magnetic run in fifty ended in another state."}, "notes": ["The hull is built from a list of measured and predicted phases of these elements, in the same method. Most of those were relaxed by a learned potential and then loosely by DFT, which in a few left the potential's cell as it was.", "A label such as K1 counts that element's sites, in the structure's order.", "The formation energy is relative to bcc K, hcp Ho (taken without spin, though weak 5d moments would lower that metal by about 20 meV per atom in r²SCAN with 4f frozen), diamond Si and O₂ molecules.", "The relaxed crystal is itself among the listed phases, one from the Materials Project.", "Ho is calculated as trivalent, with its 4f electrons held in the core, so their moment and levels are left out. Its PAW file is pslibrary's, regenerated with an added f projector that was set by agreement with VASP.", "Holding 4f in the core leaves false steps in formation energy from one lanthanide to the next. In our tests against measurement, and relative to La₂O₃, the sesquioxides in plain r²SCAN are bound too weakly by 0.4 eV for each Pr, 0.25 for Nd and 0.1 for Sm, and too strongly by up to 0.1 for Tb to Er and 0.2 for Tm. Gd's and Lu's, with 4f in the valence, are 0.15 and 0.2 too weak on that scale. The steps are smaller in alloys. The energy above the hull mostly cancels these steps. A frozen 4f shell overstates the lanthanides' contraction. In our r²SCAN tests against measured cells, insulators' volumes were typically 2% too large with Pr or Nd and 1 to 2% too small with Dy to Tm, against 0.5% too large with Y, La or Lu.", "The gap in r²SCAN is usually too narrow, but the 4f levels that are left out, above all Pr's and Tb's, can really lie inside a wide gap, and make the real one narrower still."], "caution": "Some of these results are doubtful; see the notes after them.", "values": {"formation_energy_eV_per_atom": -2.964, "energy_above_hull_meV_per_atom": 7, "band_gap_eV": 4.54, "gap_is_direct": true, "least_direct_gap_eV": 4.54, "density_g_per_cm3": 3.29, "volume_Å3_per_atom": 16.1, "magnetic_order_without_4f_moments": "none", "dimensions_of_bonding": 3, "is_polar": true, "nearest_neighbours_Å": {"Si–O": 1.6, "Ho–O": 2.21, "K–O": 2.62}, "neighbours": {"K1": "12 O (5 at 2.85 to 3.06 and 7 at 3.44 to 3.55 Å), 1 K at 3.32 Å and 4 Si (2 at 3.50 and 2 at 3.53 Å)", "K2": "9 O (3 at 2.69 to 2.74 and 6 at 3.19 to 3.55 Å) and 1 K at 3.32 Å", "K3 and K4": "6 O at 2.72 to 3.01 Å", "K5": "9 O at 2.62 to 3.24 Å", "Ho": "6 O at 2.21 to 2.27 Å [HoO₆ octahedron, angles 84 to 99°]", "Si1, Si2 and Si3": "4 O at 1.60 to 1.67 Å [SiO₄ tetrahedron, angles 100 to 116°]", "O1": "2 Si at 1.67 Å (130° apart) and 3 K (1 at 2.74, 1 at 2.80 and 1 at 3.01 Å)", "O2": "2 Si at 1.64 Å (153° apart) and 4 K (1 at 2.85 and 3 at 3.51 to 3.55 Å)", "O3, O4, O6 and O9": "1 Si at 1.60 to 1.61 Å, 1 Ho at 2.24 to 2.27 Å and 3 K at 2.69 to 3.18 Å", "O5": "2 Si at 1.66 Å (129° apart) and 3 K (1 at 3.24, 1 at 3.44 and 1 at 3.55 Å)", "O7 and O10": "1 Si at 1.60 to 1.61 Å, 1 Ho at 2.21 to 2.24 Å and 2 K (1 at 2.62 to 2.64 and 1 at 3.06 to 3.40 Å)", "O8": "2 Si at 1.66 Å (130° apart) and 2 K at 3.19 Å"}, "shortest_distances_of_other_pairs_Å": {"Si–Si": 3.0, "K–K": 3.21, "K–Si": 3.27, "Ho–Si": 3.39, "K–Ho": 3.58}, "lowest_mixture_of_other_formulas": [{"formula": "K3HoSi2O7", "space_group": "P6_3/mcm", "share_of_atoms": 0.65, "formation_energy_eV_per_atom": -2.959, "structure_is_from": "the Materials Project"}, {"formula": "K2Si4O9", "space_group": "P6_3/m", "share_of_atoms": 0.281, "formation_energy_eV_per_atom": -2.862, "structure_is_from": "the Materials Project"}, {"formula": "Ho2Si2O7", "space_group": "C2/m", "share_of_atoms": 0.069, "formation_energy_eV_per_atom": -3.536, "structure_is_by_analogy": true}], "energy_above_that_mixture_meV_per_atom": 7}, "structure": {"cell": {"a": 13.83, "b": 5.811, "c": 12.822}, "sites": [["K", "2a", 0, 0.1621, 0], ["K", "2a", 0, 0.2214, 0.2577], ["K", "2a", 0, 0.8081, 0.7142], ["K", "2a", 0, 0.8118, 0.4642], ["K", "4b", 0.2086, 0.343, 0.776], ["Ho", "4b", 0.2401, 0.8341, 0.6113], ["Si", "4b", 0.1099, 0.3138, 0.5198], ["Si", "4b", 0.115, 0.6646, 0.0913], ["Si", "4b", 0.215, 0.8356, 0.8985], ["O", "2a", 0, 0.3292, 0.4655], ["O", "2a", 0, 0.7257, 0.1016], ["O", "4b", 0.1167, 0.0842, 0.5885], ["O", "4b", 0.131, 0.5515, 0.5796], ["O", "4b", 0.1367, 0.6733, 0.9638], ["O", "4b", 0.1351, 0.408, 0.1329], ["O", "4b", 0.1691, 0.8667, 0.1528], ["O", "4b", 0.1775, 0.288, 0.4137], ["O", "4b", 0.1873, 0.8211, 0.7775], ["O", "4b", 0.2135, 0.0903, 0.9472]], "relaxed_in": "r²SCAN", "before_relaxation": {"source": "a calculated one from the Materials Project", "space_group": "Pmn2_1", "cell": {"a": 14.075, "b": 5.886, "c": 12.988}, "sites": [["K", "2a", 0, 0.1692, 0], ["K", "2a", 0, 0.2479, 0.2558], ["K", "2a", 0, 0.8145, 0.7145], ["K", "2a", 0, 0.8223, 0.4623], ["K", "4b", 0.2193, 0.3416, 0.7745], ["Ho", "4b", 0.2397, 0.8357, 0.6107], ["Si", "4b", 0.1099, 0.3217, 0.5208], ["Si", "4b", 0.1163, 0.6688, 0.0884], ["Si", "4b", 0.2194, 0.8369, 0.8976], ["O", "2a", 0, 0.3234, 0.4681], ["O", "2a", 0, 0.6746, 0.0893], ["O", "4b", 0.1218, 0.1012, 0.5943], ["O", "4b", 0.1282, 0.5662, 0.5748], ["O", "4b", 0.1417, 0.6761, 0.9626], ["O", "4b", 0.148, 0.4262, 0.1367], ["O", "4b", 0.1542, 0.8911, 0.1493], ["O", "4b", 0.1743, 0.289, 0.4132], ["O", "4b", 0.1911, 0.8222, 0.7771], ["O", "4b", 0.219, 0.0913, 0.9458]]}}, "notes_on_the_results": {"notes": ["DFT reaches this structure both by itself and after a learned potential has taken the relaxation's first steps. No distortion of lower symmetry was looked for, except any that an order of spins or orbitals brings, so the crystal may be unstable against one.", "Through its 6 O, Ho shares corners with 6 Si. Through its 4 O, each Si shares corners with 2 Ho and 2 Si (Si–O–Si 129 to 153°). That count leaves out K.", "Learned potentials relaxed some other structures of this formula and put them higher, and DFT didn't calculate them, so one may still be lower.", "No moments survive from a start with parallel spins.", "The band gap is direct, at Γ."]}, "run_times": {"relaxation_and_ground_state": ["The learned potential PET-OMat, first guess at the structure, which DFT may not use (64 atoms): 14 s on 4 vCPUs (Intel Xeon).", "Our DFT code, r²SCAN single point, 3 runs (64 atoms): from 27 s (8 k-points, spin-polarised) to 39 s (40 k-points) on 16 vCPUs (AMD EPYC), summing to 1.7 min.", "Our DFT code, r²SCAN relaxation, 2 runs (64 atoms, 7 steps): 26 s (6 k-points) and 33 s (8 k-points) on 16 vCPUs (AMD EPYC).", "Our DFT code, r²SCAN single point with band energies, 2 runs (64 atoms, 8 k-points): 34 s (bands at 11 k-points) and 68 s (bands at 39 k-points) on 16 vCPUs (AMD EPYC).", "Together these used 71 vCPU-minutes."]}}